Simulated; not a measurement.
{"formula": "BaCu3InS4", "space_group": "Ama2", "property": "effective masses", "method": {"name": "r²SCAN without spin–orbit coupling or phonons, as the bare bands' conductivity masses, averaged over each edge's carriers at 300 K", "program": "The DFT code and BoltzTraP2 26.3.1"}, "notes": ["A carrier's mass is the harmonic mean over directions.", "The distance to the next band is the least at one k-point, among the states within 0.1 eV of the edge.", "Coordinates of k are in the reciprocal axes of the conventional cell.", "The remaining notes are on the crystal's structure and ground state.", "r²SCAN puts Cu's and Ag's filled d levels too high, so such a compound's gap is typically 0.6 to 1.1 eV too narrow, and can close."], "caution": "Some of these results are doubtful; see the notes after them.", "values": {"electron_mass_mₑ": 0.27, "electron_masses_by_direction_mₑ": {"along c": 0.23, "along a": 0.26, "along b": 0.35}, "electron_density_of_states_mass_mₑ": 0.26, "effective_density_of_conduction_states_at_300_K_per_cm3": 3.4e+18, "conduction_bottom_at": "Γ", "distance_to_the_next_conduction_band_eV": 0.74, "hole_mass_mₑ": 1.1, "hole_masses_by_direction_mₑ": {"along a": 0.43, "along c": 3.9, "along b": 8.7}, "hole_density_of_states_mass_mₑ": 2.2, "effective_density_of_valence_states_at_300_K_per_cm3": 8.4e+19, "valence_top_at": "zone-boundary point k = (0, 1, 0)", "distance_to_the_next_valence_band_eV": 0.11}, "structure": {"cell": {"a": 10.557, "b": 10.763, "c": 6.684}, "sites": [["Ba", "4a", 0, 0, 0], ["Cu", "4b", 0.25, 0.1126, 0.2976], ["Cu", "8c", 0.1234, 0.2136, 0.5879], ["In", "4b", 0.25, 0.3653, 0.0888], ["S", "4b", 0.25, 0.0754, 0.7508], ["S", "4b", 0.25, 0.4056, 0.7296], ["S", "8c", 0.0738, 0.248, 0.2547]], "relaxed_in": "r²SCAN", "starting_structure": "a calculated one from the Open Quantum Materials Database"}, "ground_state": {"method": "r²SCAN", "program": "dft", "energy_above_hull_meV_per_atom": 12, "magnetic_order": "none"}, "notes_on_the_results": {"notes": ["HSE06 puts the valence top at Γ, so the holes' masses may differ from these.", "The gap of these bands, 1.15 eV, is well under HSE06's with spin–orbit coupling, 2.03, so a light band's mass is probably too light."], "on_the_method": {"known_error": "These bands' gap is far from HSE06's, which our tests don't cover, and a light band's mass can then be off by a factor of two or more."}}, "run_times": {"this_property": ["r²SCAN single point with band energies, 6 runs (18 atoms, 32 k-points): from 14 s (bands at 32 k-points) to 66 s (bands at 320 k-points) on 16 vCPUs (AMD EPYC), summing to 4.5 min.", "BoltzTraP2, band interpolation and Boltzmann transport (18 atoms, 5 bands, 682 irreducible k-points): 15 s on 4 vCPUs (AMD EPYC).", "Together these used 73 vCPU-minutes."]}}